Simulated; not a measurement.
{"formula": "Ti4WCo3", "space_group": "P4/mmm", "property": "plasma frequency and Fermi velocity", "method": {"name": "r²SCAN", "program": "The DFT code and BoltzTraP2 26.3.1", "known_error": "In our tests on 28 metals, its plasma frequencies missed the measured ones by 13% in the median and were mostly too high, most of all in the magnets Fe and FeSn, at 1.7 and 2.6 times the measured."}, "notes": ["BoltzTraP2 interpolated the bands from 432 irreducible k-points. The sums over the Fermi surface are at 300 K, without spin–orbit coupling. The plasma frequency is Drude's, unscreened. All electrons are taken to have one mean free path λ, which isn't calculated. Correlations that make electrons heavier are left out.", "These are the figures of the magnetic order that is given, and can change much with that order.", "The remaining notes are on the crystal's structure and ground state.", "r²SCAN puts the magnetic metals Cr, Fe and Co too low in energy beside many of their compounds, so one that has been made can seem unstable, most of all where that element is among its competing phases.", "r²SCAN can give a metal moments that are too large, or that the real one lacks, and can choose the wrong order."], "values": {"plasma_frequency_eV": 3.97, "rms_fermi_velocity_1e5_m_per_s": 3.71, "resistivity_times_mean_free_path_1e-16_ohm_m2": 12.3, "lowest_plasma_frequency_eV": 3.03, "highest_plasma_frequency_eV": 4.36, "resistivity_times_mean_free_path_along_best_axis_1e-16_ohm_m2": 10.3, "resistivity_times_mean_free_path_along_worst_axis_1e-16_ohm_m2": 20.2, "spin_polarisation_of_current_percent": 29}, "structure": {"cell": {"a": 3.031, "c": 12.234}, "sites": [["Ti", "2g", 0, 0, 0.134], ["Ti", "2g", 0, 0, 0.3785], ["W", "1c", 0.5, 0.5, 0], ["Co", "1d", 0.5, 0.5, 0.5], ["Co", "2h", 0.5, 0.5, 0.2598]], "relaxed_in": "r²SCAN", "starting_structure": "a calculated one from the Alexandria database"}, "ground_state": {"method": "r²SCAN", "program": "dft", "energy_above_hull_meV_per_atom": 48, "magnetic_order": "ferromagnetic"}, "notes_on_the_results": {"notes": ["The plasma frequency is 4.36 eV in the ab plane and 3.03 along c, with a root mean square of 3.97.", "The resistivity times λ is 10.3 × 10⁻¹⁶ Ω m² in the ab plane and 20.2 along c, with a harmonic mean of 12.3.", "The mean plasma frequency is 3.19 eV for the majority spin and 2.36 eV for the minority spin, which add in squares. In these sums the two spins have 0.42 and 0.20 states per eV and atom, with root-mean-square velocities of 3.62 and 3.90 × 10⁵ m/s. With one relaxation time, the current's spin polarisation is 29%, in favour of the majority spin."]}, "run_times": {"this_property": ["r²SCAN single point with band energies, 5 runs (8 atoms, 784 k-points, spin-polarised): from 17 s (bands at 84 k-points) to 30 s (bands at 320 k-points) on 16 vCPUs, summing to 1.9 min.", "BoltzTraP2, band interpolation and Boltzmann transport, 3 runs (8 atoms, 15 bands): from 6 s (84 irreducible k-points) to 9 s (432 irreducible k-points) on 4 vCPUs (AMD EPYC), summing to 22 s.", "Together these used 31 vCPU-minutes."]}}